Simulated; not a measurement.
{"formula": "Rb2Cu3FeF12", "space_group": "P1", "property": "electric field gradients and quadrupole couplings", "method": {"name": "r²SCAN+U (U = 3 eV on Cu and 2.5 eV on Fe)", "program": "dft", "known_error": "In our tests on 74 crystals, none a known magnet or with a U, 83 quadrupole couplings lay typically 10% from the measured ones, but small ones can be far off, and in four salts with nearly degenerate d orbitals Fe's Mössbauer splittings were mostly 1.6 to 3 times too large."}, "notes": ["The gradients are for atoms at rest. Vzz is the tensor's principal value of largest size. A coupling is the size of eQVzz/h, for the isotope's tabulated quadrupole moment Q (Stone, IAEA, INDC(NDS)-0833, 2021). A site's number counts its element's sites in the structure's order.", "The gradients are those of the magnetic state, whose order, uneven filling of the orbitals or slight distortion can give a site a gradient or an asymmetry that the structure's symmetry forbids. Where it makes a site's atoms differ, the largest is given. An NQR line leaves out the hyperfine field of that order, which would split it.", "The remaining notes are on the crystal's structure and ground state.", "In our tests on five chlorides and bromides, the gap in r²SCAN with a U was up to 1.5 eV too narrow. We have tested no fluoride, whose gap may be several eV too narrow.", "r²SCAN+U can choose the wrong magnetic order, or give one to a crystal that really has none.", "Where Cu is beyond divalent, the gap and the moments can be false: r²SCAN with a U gave both to LaCuO₃, whose films are paramagnetic metals (Wang et al., arXiv:2504.07369, 2025).", "With a U, an order of the d orbitals can distort a crystal far more than it really does."], "caution": "Some of these results are doubtful; see the notes after them.", "structure": {"cell": {"a": 6.972, "b": 7.233, "c": 7.283, "alpha": 92.57, "beta": 118.18, "gamma": 118.04}, "sites": [["Rb", "1a", 0, 0, 0], ["Rb", "1a", 0.4755, 0.2422, 0.7154], ["Cu", "1a", 0.2365, 0.6493, 0.324], ["Cu", "1a", 0.7318, 0.1509, 0.3188], ["Cu", "1a", 0.7319, 0.6493, 0.3243], ["Fe", "1a", 0.233, 0.6501, 0.8198], ["F", "1a", 0.0033, 0.744, 0.6695], ["F", "1a", 0.0913, 0.5747, 0.9977], ["F", "1a", 0.3831, 0.7393, 0.6488], ["F", "1a", 0.4762, 0.5717, 0.9766], ["F", "1a", 0.4786, 0.5723, 0.3879], ["F", "1a", 0.4849, 0.9913, 0.3872], ["F", "1a", 0.4906, 0.9597, 0.018], ["F", "1a", 0.5887, 0.3222, 0.235], ["F", "1a", 0.8739, 0.9777, 0.3955], ["F", "1a", 0.9707, 0.3087, 0.2423], ["F", "1a", 0.9748, 0.3449, 0.619], ["F", "1a", 0.9887, 0.7192, 0.2648]], "relaxed_in": "r²SCAN+U (U = 3 eV on Cu and 2.5 eV on Fe)", "starting_structure": "a guess, made by putting other elements into another crystal's structure, and relaxing or resizing it with learned potentials"}, "values": {"sites": {"Rb1": {"Vzz_1e21_V_per_m2": -1.71, "asymmetry": 0.35, "isotope": "87Rb", "quadrupole_coupling_size_MHz": 5.51, "highest_NQR_line_MHz": 2.81}, "Rb2": {"Vzz_1e21_V_per_m2": -2.13, "asymmetry": 0.51, "isotope": "87Rb", "quadrupole_coupling_size_MHz": 6.86, "highest_NQR_line_MHz": 3.58}, "Cu1": {"Vzz_1e21_V_per_m2": 25.5, "asymmetry": 0.65, "Vzz_axis": "towards a neighbouring F", "isotope": "63Cu", "quadrupole_coupling_size_MHz": 135, "highest_NQR_line_MHz": 72.3}, "Cu2": {"Vzz_1e21_V_per_m2": 5.22, "asymmetry": 0.81, "Vzz_axis": "towards a neighbouring F", "isotope": "63Cu", "quadrupole_coupling_size_MHz": 27.8, "highest_NQR_line_MHz": 15.3}, "Cu3": {"Vzz_1e21_V_per_m2": 26.5, "asymmetry": 0.43, "Vzz_axis": "towards a neighbouring F", "isotope": "63Cu", "quadrupole_coupling_size_MHz": 141, "highest_NQR_line_MHz": 72.5}, "Fe": {"Vzz_1e21_V_per_m2": 3.69, "asymmetry": 0.74}, "F1": {"Vzz_1e21_V_per_m2": 6.93, "asymmetry": 0.55}, "F2": {"Vzz_1e21_V_per_m2": 8.88, "asymmetry": 0.41}, "F3": {"Vzz_1e21_V_per_m2": 8.72, "asymmetry": 0.49}, "F4": {"Vzz_1e21_V_per_m2": 7.08, "asymmetry": 0.48}, "F5": {"Vzz_1e21_V_per_m2": 11.3, "asymmetry": 0.62}, "F6": {"Vzz_1e21_V_per_m2": 13.2, "asymmetry": 0.28}, "F7": {"Vzz_1e21_V_per_m2": 13.6, "asymmetry": 0.22}, "F8": {"Vzz_1e21_V_per_m2": 13.4, "asymmetry": 0.38}, "F9": {"Vzz_1e21_V_per_m2": 13.2, "asymmetry": 0.37}, "F10": {"Vzz_1e21_V_per_m2": 13.3, "asymmetry": 0.29}, "F11": {"Vzz_1e21_V_per_m2": 13.9, "asymmetry": 0.18}, "F12": {"Vzz_1e21_V_per_m2": 12.4, "asymmetry": 0.41}}}, "ground_state": {"method": "r²SCAN+U", "program": "dft", "energy_above_hull_meV_per_atom": 2, "magnetic_order": "antiferromagnetic", "kind_of_order_is_decided_in_this_method": false}, "notes_on_the_results": {"notes": ["By Löwdin's projections, Cu1's d orbitals hold 9.11 electrons, and dxy + dx²−y² − (dxz + dyz)/2 − dz² is +0.72, with z along the axis of Vzz; Cu2's d orbitals hold 8.80 electrons, and dxy + dx²−y² − (dxz + dyz)/2 − dz² is +0.07, with z along the axis of Vzz; Cu3's d orbitals hold 9.12 electrons, and dxy + dx²−y² − (dxz + dyz)/2 − dz² is +0.76, with z along the axis of Vzz. These counts move charge from anions to cations, so they compare only between sites with like neighbours, and to about 0.03 electron. A positive imbalance makes Vzz more positive, but uneven p orbitals, which aren't counted, often outweigh it.", "Where the asymmetry is near 1, Vzz's sign and axis say little.", "The remaining notes are on the crystal's structure and ground state.", "The crystal's relaxation began in space group R-3m with 18 atoms in the primitive cell, and didn't keep that symmetry.", "The magnetic order is undecided, since the lowest states are too close to rank with confidence.", "The electrons with a U may settle in several states, and this is the lowest that a search found in this cell."]}, "run_times": {"this_property": ["r²SCAN+U single point with electric field gradients (36 atoms, 75 k-points, spin-polarised): 2.4 min on 16 vCPUs (Intel Xeon).", "r²SCAN+U single point (36 atoms, 75 k-points, spin-polarised): 3.6 min on 16 vCPUs (Intel Xeon).", "Together these used 96 vCPU-minutes."]}}